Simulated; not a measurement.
{"formula": "Mg3Zr2TiN6", "space_group": "C2/m", "property": "dielectric response", "method": {"name": "r²SCAN perturbation theory, at 0 K", "program": "dft", "known_error": "In our tests against measurements, in r²SCAN, electronic permittivities over 5, in transition metals' compounds, were typically 16% too high (12 crystals)."}, "notes": ["In our tests on crystals that have gaps under 1.5 eV and no Pb or Bi, the electronic permittivity was up to 40% off.", "The indices and the reflectance, at normal incidence, hold well below the gap and above the vibrations, and the polarisability is by Clausius and Mossotti's relation. A single permittivity is a mean over directions, and the single index and the reflectance follow from the mean electronic permittivity. The principal indices are listed lowest first, and the birefringence is their spread.", "Tensors have x along a and y in the plane of a and b, and a Born tensor is that of the atom at its site's listed position, with a row for each direction of the field. An element's sites are numbered in the structure's order.", "The listed frequencies are harmonic, at Γ and transverse, with each degenerate set given once, and a negative one is imaginary. Stability away from Γ wasn't calculated."], "caution": "Some of these results are doubtful; see the notes after them.", "values": {"static_permittivity": null, "electronic_permittivity": 8.45, "ionic_permittivity": null, "refractive_index": 2.91, "principal_refractive_indices": [2.539, 3.068, 3.08], "birefringence": 0.541, "reflectance_below_the_gap": 0.238, "electronic_polarisability_Å3_per_formula_unit": 22.3, "static_permittivity_tensor": null, "electronic_permittivity_tensor": [[7.78, 0, 1.47], [0, 9.49, 0], [1.47, 0, 8.08]], "born_charges_e": [{"site": "Mg1", "mean": 2.35, "tensor": [[2.46, 0, -0.5], [0, 1.94, 0], [-0.61, 0, 2.64]]}, {"site": "Mg2", "mean": 2.25, "tensor": [[2.58, 0, -0.64], [0, 1.87, 0], [-0.57, 0, 2.3]]}, {"site": "Zr", "mean": 5.37, "tensor": [[4.59, 0, 1.87], [0, 6.24, 0], [1.78, 0, 5.28]]}, {"site": "Ti", "mean": 5.43, "tensor": [[4.65, 0, 1.56], [0, 7.22, 0], [1.72, 0, 4.41]]}, {"site": "N1", "mean": -3.8, "tensor": [[-3.88, 0, -0.62], [0, -3.98, 0], [-0.79, 0, -3.55]]}, {"site": "N2", "mean": -3.84, "tensor": [[-3.58, 0, -0.62], [0, -4.09, 0], [-0.52, 0, -3.85]]}, {"site": "N3", "mean": -3.86, "tensor": [[-3.26, 0, -0.51], [0, -4.62, 0], [-0.46, 0, -3.7]]}], "infrared_active_frequencies_cm-1": [-185, 109, 170, 173, 226, 231, 284, 291, 303, 339, 385, 392, 429, 454, 470, 500, 645, 672], "permittivity_that_each_adds": null, "other_optical_frequencies_cm-1": [149, 159, 239, 251, 286, 380, 386, 411, 436, 441, 502, 517, 595, 623, 684], "highest_polar_longitudinal_frequency_cm-1": 705}, "structure": {"cell": {"a": 13.66, "b": 3.15, "c": 6.25, "beta": 102.65}, "sites": [["Mg", "2a", 0, 0, 0], ["Mg", "4i", 0.3379, 0, 0.6682], ["Zr", "4i", 0.3354, 0, 0.1729], ["Ti", "2c", 0, 0, 0.5], ["N", "4i", 0.1583, 0, 0.5819], ["N", "4i", 0.1676, 0, 0.0782], ["N", "4i", 0.4985, 0, 0.2684]], "relaxed_in": "r²SCAN", "starting_structure": "a calculated one from the Alexandria database"}, "ground_state": {"method": "r²SCAN", "program": "dft", "energy_above_hull_meV_per_atom": 31, "magnetic_order": "none"}, "notes_on_the_results": {"notes": ["The least direct gap is only 1.33 eV in r²SCAN, whose gaps are usually too narrow, so the electronic permittivity and the figures that grow with it may be too large. In our tests r²SCAN's ε∞ was 7% above measurement in GaAs, but 29% in Cu₂O, whose band edge has d states.", "The static permittivity is too unsure to count as a result. A vibration at Γ is imaginary, at 185i cm⁻¹, so in r²SCAN the crystal would distort, unless zero-point motion or heat holds it. The ions' response holds only at a minimum. Moving the atoms along the vibration at 185i cm⁻¹ would lower the space group to C2. From the electrons and the real vibrations alone, the static permittivity would be 43.2 along b, and from 27.2 to 180 in the plane of a and c, with a mean of 83.5. That leaves out a polar vibration that came out imaginary or at zero, so a real crystal's value may be far higher for a field along that vibration's dipole.", "The lowest optical vibration's kinetic energy is 66% Ti and 32% N, and the highest one's 98% N.", "By site, the lowest vibration's kinetic energy is 66% Ti and 30% N3.", "The structure's symmetry forbids piezoelectricity.", "The remaining notes are on the crystal's structure and ground state.", "At its size, the gap in r²SCAN is typically 20 to 40% too narrow, by our tests, and can be under half the real one."]}, "run_times": {"this_property": ["r²SCAN DFPT Γ-point phonons, permittivity and Born charges with their ground state (12 atoms, 200 k-points, further k-points of its own for the field's response): 75 s on 16 vCPUs (Intel Xeon)."]}}